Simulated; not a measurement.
{"formula": "Cs2SiP2", "space_group": "Ibam", "property": "phonon spectrum", "method": {"name": "harmonic phonons by finite displacements in r²SCAN+rVV10", "program": "The DFT code for the forces and phonopy 4.13 for the interpolation, with our own scripts for the force constants and sums", "known_error": "In our tests of r²SCAN on insulators without moments, the highest optical frequency at Γ, without any longitudinal shift, was typically 1.3% from the measured one (91 crystals) and the entropy at 298 K 1.2% (62), with nine in ten within about 6 and 4%, but one soft polar mode was 30% too low."}, "notes": ["The force constants are from frozen waves at 5 distinct wavevectors, on a superlattice that is at least 12 Å across.", "The LO–TO splitting is from Born charges and ε∞ found by perturbation theory with r²SCAN.", "The optical frequencies at Γ are without the shift of the longitudinal modes.", "The sums over the modes are given whether or not the crystal survives to each temperature, and leave out anharmonicity and thermal expansion.", "An instability between the calculated wavevectors could be missed, as could a weak one to a uniform strain.", "The Debye temperature is that of a Debye spectrum with the same mean frequency, and can lie far from the usual one, which rests on the sound waves.", "The dispersion's lines are in the reciprocal axes of the conventional cell, and run from Γ up to the wave that doubles the primitive cell. A point with * is interpolated, which is least sure for the lowest branches, and can make a real mode imaginary. At ζ = 0 the longitudinal modes have their shift for that direction.", "Wavevectors q are in the reciprocal axes of the conventional cell. After ≡ comes the shortest equivalent one.", "The remaining notes are on the crystal's structure and ground state.", "The gap in r²SCAN+rVV10 is typically 20 to 30% too narrow, by our tests."], "caution": "Some of these results are doubtful; see the notes after them.", "structure": {"cell": {"a": 7.413, "b": 14.144, "c": 6.171}, "sites": [["Cs", "8j", 0.1624, 0.351, 0], ["Si", "4a", 0, 0, 0.25], ["P", "8j", 0.153, 0.0874, 0]], "relaxed_in": "r²SCAN+rVV10", "starting_structure": "a measured one from the Crystallography Open Database"}, "values": {"has_imaginary_modes": null, "highest_frequency_cm-1": 482, "optical_frequencies_at_gamma_cm-1": [43, 44, 51, 54, 59, 66, 69, 72, 78, 96, 107, 109, 119, 143, 167, 195, 208, 214, 291, 329, 366, 385, 387, 414, 455, 471, 475], "highest_longitudinal_frequency_at_gamma_cm-1": 482, "frequencies_at_zone_boundary_cm-1": {"q = (0, 0, 1) ≡ (0, 1, 0)": [4, 8, 16, 44, 46, 49, 60, 60, 64, 66, 74, 86, 99, 106, 111, 127, 147, 167, 190, 207, 214, 292, 329, 366, 385, 387, 414, 459, 477, 481], "q = (1/2, 1/2, 0)": [35, 35, 42, 42, 48, 48, 50, 51, 57, 71, 72, 80, 101, 106, 115, 126, 143, 172, 192, 208, 214, 291, 329, 366, 385, 387, 414, 461, 471, 478], "q = (1/2, 0, 1/2)": [39, 39, 42, 42, 52, 52, 58, 58, 68, 68, 77, 77, 119, 119, 132, 132, 149, 149, 205, 205, 230, 230, 356, 356, 391, 391, 463, 463, 468, 468], "q = (0, 1/2, 1/2)": [39, 39, 42, 42, 50, 50, 61, 61, 66, 66, 77, 77, 117, 117, 134, 134, 147, 147, 204, 204, 230, 230, 356, 356, 391, 391, 465, 465, 472, 472]}, "dispersion_cm-1": {"(ζ, 0, 0)": {"ζ = 0": [0, 0, 0, 44, 45, 51, 54, 59, 66, 69, 72, 78, 96, 107, 119, 139, 143, 167, 195, 208, 214, 291, 329, 365, 385, 387, 414, 465, 471, 475], "ζ = 1/2*": [27, 41, 41, 42, 48, 50, 50, 51, 55, 71, 76, 78, 101, 104, 117, 125, 144, 172, 192, 208, 214, 290, 329, 366, 385, 387, 414, 463, 470, 479], "ζ = 1": [4, 8, 16, 44, 46, 49, 60, 60, 64, 66, 74, 86, 99, 106, 111, 127, 147, 167, 190, 207, 214, 292, 329, 366, 385, 387, 414, 459, 477, 481]}, "(0, ζ, 0)": {"ζ = 0": [0, 0, 0, 43, 44, 51, 54, 61, 66, 69, 72, 78, 96, 107, 109, 143, 143, 168, 195, 208, 214, 291, 329, 365, 385, 387, 414, 455, 475, 482], "ζ = 1/2*": [2, 8, 30, 38, 46, 48, 51, 63, 66, 68, 73, 81, 97, 104, 112, 135, 146, 167, 193, 208, 214, 292, 329, 366, 385, 387, 414, 457, 476, 481], "ζ = 1": [4, 8, 16, 44, 46, 49, 60, 60, 64, 66, 74, 86, 99, 106, 111, 127, 147, 167, 190, 207, 214, 292, 329, 366, 385, 387, 414, 459, 477, 481]}, "(0, 0, ζ)": {"ζ = 0": [0, 0, 0, 43, 44, 51, 54, 59, 66, 69, 72, 78, 107, 109, 109, 119, 143, 167, 195, 208, 214, 291, 329, 365, 385, 387, 455, 471, 475, 480], "ζ = 1/2*": [35, 41, 41, 42, 44, 55, 60, 64, 66, 66, 76, 77, 115, 118, 134, 134, 147, 148, 203, 205, 229, 231, 356, 356, 391, 391, 465, 466, 467, 475], "ζ = 1": [4, 8, 16, 44, 46, 49, 60, 60, 64, 66, 74, 86, 99, 106, 111, 127, 147, 167, 190, 207, 214, 292, 329, 366, 385, 387, 414, 459, 477, 481]}}, "density_of_states": {"bin_width_cm-1": 25, "percent_of_modes": [1, 17, 17, 6, 10, 7, 4, 2, 4, 4, 1, 1, 0, 2, 4, 7, 1, 1, 10, 2]}, "mean_frequency_cm-1": 188, "mean_frequency_by_element_cm-1": {"Cs": 58, "Si": 340, "P": 242}, "debye_temperature_of_the_mean_frequency_K": 361, "widest_gap_cm-1": 37, "branch_groups": [{"branches": 12, "range_cm-1": [0, 86], "kinetic_energy_percent": {"Cs": 94}}, {"branches": 10, "range_cm-1": [96, 292], "kinetic_energy_percent": {"P": 72, "Si": 21}}, {"branches": 2, "range_cm-1": [329, 366], "kinetic_energy_percent": {"P": 98}}, {"branches": 2, "range_cm-1": [385, 391], "kinetic_energy_percent": {"Si": 57, "P": 43}}, {"branches": 4, "range_cm-1": [414, 482], "kinetic_energy_percent": {"Si": 64, "P": 36}}], "zero_point_energy_meV_per_atom": 35.0, "vibrational_free_energy_meV_per_atom": {"50 K": 33, "100 K": 27, "200 K": 3, "298 K": -32, "600 K": -178, "1000 K": -432}, "vibrational_entropy_J_per_K_mol_atoms": {"50 K": 7.8, "100 K": 16.7, "200 K": 29.2, "298 K": 37.8, "600 K": 54.3, "1000 K": 66.8}, "isochoric_heat_capacity_J_per_K_mol_atoms": {"50 K": 10.2, "100 K": 15.4, "200 K": 20.5, "298 K": 22.6, "600 K": 24.3, "1000 K": 24.7}, "isochoric_specific_heat_at_298_K_J_per_g_K": 0.317, "mean_on_site_force_constant_N_per_m": {"Cs": 31, "Si": 222, "P": 136}, "rms_displacement_along_one_axis_at_298_K_Å": null, "rms_displacement_along_one_axis_at_0_K_Å": null, "rms_displacement_by_axis_at_298_K_Å": null}, "ground_state": {"method": "r²SCAN+rVV10", "program": "dft", "energy_above_hull_meV_per_atom": 0, "magnetic_order": "none"}, "notes_on_the_results": {"notes": ["The mode of 4 cm⁻¹ at the zone-boundary point q = (0, 0, 1) ≡ (0, 1, 0) is within the calculation's noise of zero, and so might be imaginary.", "The zone's boundary is listed only where a wave doubles the cell. The softest mode there has 71% of its kinetic energy on Cs and 20% on P, and moves the atoms mostly along c.", "A mode at Γ or on the zone's boundary is too soft, beside the calculation's noise, to be sure of its frequency or that it's real, so the displacements are unsettled and may be far off, and the sums at 50 to 200 K are less sure than the rest."]}, "run_times": {"this_property": ["r²SCAN+rVV10 single point (10 atoms, 128 k-points): 25 s on 4 vCPUs (AMD EPYC).", "r²SCAN+rVV10 single point, 41 runs: from 12 s (10 atoms, 128 k-points) to 34 s (20 atoms, 64 k-points) on 16 vCPUs (AMD EPYC), summing to 14 min.", "r²SCAN DFPT permittivity and Born charges with their ground state (10 atoms, 48 k-points, further k-points of its own for the field's response): 18 s on 16 vCPUs (AMD EPYC).", "phonopy, phonon spectrum and thermal properties from given force constants (10 atoms): 4 s on 4 vCPUs (AMD EPYC).", "phonopy, phonon density of states from given force constants (10 atoms): 3 s on 4 vCPUs (AMD EPYC).", "phonopy, phonon dispersion from given force constants (10 atoms): 2 s on 4 vCPUs (AMD EPYC).", "Together these used 3.9 vCPU-hours."]}}